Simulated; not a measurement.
{"formula": "Hf2TiAuN", "space_group": "P4/mmm", "property": "altermagnetism and spin splitting", "method": {"name": "r²SCAN", "program": "dft", "known_error": "Its classing of a given order agreed with a second analysis for all 137 antiferromagnets in our tests, so it is as sure as the calculated order and structure."}, "notes": ["The values leave out spin–orbit coupling.", "The remaining notes are on the crystal's structure and ground state.", "r²SCAN can give a metal moments that are too large, or that the real one lacks, and can choose the wrong order."], "structure": {"cell": {"a": 4.413, "c": 4.091}, "sites": [["Hf", "2e", 0, 0.5, 0.5], ["Ti", "1a", 0, 0, 0], ["Au", "1c", 0.5, 0.5, 0], ["N", "1b", 0, 0, 0.5]], "relaxed_in": "r²SCAN", "starting_structure": "a calculated one from the Alexandria database"}, "values": {"is_altermagnet": false, "largest_spin_moment_within_a_sphere_μB": 0.48}, "ground_state": {"method": "r²SCAN", "program": "dft", "energy_above_hull_meV_per_atom": 42, "magnetic_order": "antiferromagnetic"}, "notes_on_the_results": {"notes": ["In the calculated order, spins are parallel out to 4.09 Å, and opposed in half of the Ti–Ti pairs at 4.41 Å and in half at 6.02 Å. The real crystal's pattern can be another.", "It isn't an altermagnet, since a translation takes one spin's atoms to the other's, which makes the two spins' bands the same at every k-point. None of the orders that were searched is one."]}}